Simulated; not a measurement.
{"formula": "SnBrCl", "space_group": "Pnma", "property": "effective masses", "method": {"name": "r²SCAN+rVV10 without spin–orbit coupling or phonons, as the bare bands' conductivity masses, averaged over each edge's carriers at 300 K", "program": "The DFT code and BoltzTraP2 26.3.1", "known_error": "In our tests against HSE06 with spin–orbit coupling, r²SCAN's mean masses were 8% off for the electrons of 12 semiconductors and 13% off for the holes of nine, which were mostly too light."}, "notes": ["A carrier's mass is the harmonic mean over directions.", "The distance to the next band is the least at one k-point, among the states within 0.1 eV of the edge.", "Spin–orbit coupling on its heavy atoms can change the masses markedly.", "Spin–orbit coupling splits a degenerate valence top, and can make the holes' density-of-states mass lighter.", "Coordinates of k are in the reciprocal axes of the conventional cell.", "The remaining notes are on the crystal's structure and ground state.", "The gap of a halide in r²SCAN+rVV10 is typically 25 to 35% too narrow, by our tests."], "caution": "Some of these results are doubtful; see the notes after them.", "structure": {"cell": {"a": 8.3, "b": 4.18, "c": 9.817}, "sites": [["Sn", "4c", 0.1406, 0.25, 0.162], ["Br", "4c", -0.0038, 0.25, 0.6736], ["Cl", "4c", 0.3489, 0.25, 0.445]], "relaxed_in": "r²SCAN+rVV10", "starting_structure": "a calculated one from the Materials Cloud three-dimensional crystals database, as copied in the data set Massive Atomic Diversity"}, "values": {"electron_mass_mₑ": 0.66, "electron_masses_by_direction_mₑ": {"along b": 0.29, "along c": 1.4, "along a": 2.4}, "electron_density_of_states_mass_mₑ": 1.8, "effective_density_of_conduction_states_at_300_K_per_cm3": 5.9e+19, "conduction_bottom_at": "near k = (0, 0, 0.36)", "distance_to_the_next_conduction_band_eV": 0.0, "hole_mass_mₑ": 1.4, "hole_masses_by_direction_mₑ": {"along b": 1.0, "along a": 1.2, "along c": 3.0}, "hole_density_of_states_mass_mₑ": 3.0, "effective_density_of_valence_states_at_300_K_per_cm3": 1.3e+20, "valence_top_at": "zone-boundary point k = (0, 0.5, 0.5)", "distance_to_the_next_valence_band_eV": 0.0}, "ground_state": {"method": "r²SCAN+rVV10", "program": "dft", "energy_above_hull_meV_per_atom": 0, "magnetic_order": "none"}, "notes_on_the_results": {"notes": ["Two bands meet at the valence top.", "HSE06 puts the valence top near k = (0, 0, 0.36), so the holes' masses may differ from these."]}, "run_times": {"this_property": ["r²SCAN+rVV10 single point with band energies, 6 runs (12 atoms, 36 k-points): from 7 s (bands at 40 k-points) to 19 s (bands at 320 k-points) on 16 vCPUs (AMD EPYC), summing to 83 s.", "r²SCAN+rVV10 single point with band energies (12 atoms, 36 k-points, bands at 1 k-point): 9 s on 4 vCPUs (AMD EPYC).", "BoltzTraP2, band interpolation and Boltzmann transport (12 atoms, 6 bands, 741 irreducible k-points): 16 s on 4 vCPUs (Intel Xeon).", "Together these used 24 vCPU-minutes."]}}